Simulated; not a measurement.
{"material": "amorphous SiO₂/largely crystalline HfO₂ with an oxide layer of 50% Pr and 50% W", "family": "dipole layers between amorphous silica and largely crystalline hafnia", "design": {"dopant": "Pr", "codopant": "W", "share": 50}, "added_cations_1e14_per_cm2": {"Pr": 3.63, "W": 3.63}, "method": "Learned potentials made this structure. NEP89 quenched the two films, and PET-MAD relaxed them, and then, with every mass set to 25 u, melted the middle of the stack at 5000 K, held it at 3200 K for 4.5 ps, cooled it to 1400 K in 9 ps and then to 100 K, and relaxed it. r²SCAN in our DFT code at 500 eV (PAW, Γ point, dipole correction) then relaxed it for up to 12 steps, towards 0.12 eV/Å. Atoms tagged 0 stayed where the potentials put them, and those tagged 2 moved as one body. The undoped stacks' and crystalline oxides' values were calculated beforehand in our DFT code, with the same PAW files. A threshold shift is the vacuum step of a blank, which is the same stack with a layer of HfO₂, less this stack's. The learned potential is poor for open 4f shells, so it melted La in place of Pr, and only the DFT relaxation tells the two apart. There Pr is trivalent, with its 4f electrons held in the core, so their levels are left out of the gap.", "check_against_measurements": "This method missed its check: for six elements, differences between mean shifts were 0.32 V off, where 0.25 was allowed and predicting no change gives 0.44. That supports a large change's direction, and not its size. The other quantities are unchecked. No measured shift was compared for Pr. No measured shift was compared for W.", "limits": "There is no silicon channel, gate metal or fixed charge, and the layer was put at the interface by hand. The potentials have no explicit long-range electrostatics. PET-MAD's energies favour large dipoles more than r²SCAN's do, so it probably exaggerates differences between layers. The slab's free faces can set its gap. The melt's height is fixed by an assumed volume for each oxide, which the added thickness mostly repeats.", "note": "This is one small glass. Its step scatters from glass to glass by 0.6 to 1.2 V, depending on the layer, so only the mean of many is a prediction. A state's shares are as our DFT code divides it among the atoms, and another division would give other shares.", "caution": "Some of these results are doubtful; see the notes after them.", "zero_of_the_shifts": "The blank only adds HfO₂ to HfO₂, which should shift nothing, yet its vacuum step lies 0.26 ± 0.05 V from that of the stack with no layer, for an unknown cause. So the zero of these shifts is unsure by about that much, and those from the blank were mostly more negative than the measured ones.", "threshold_shift_of_all_cells_V": {"mean": -0.408, "standard_error": 0.081, "cells": 127, "mean_from_the_stack_with_no_layer": -0.145}, "r2SCAN": {"vacuum_step_hafnia_less_silica_eV": -1.355, "slab_gap_eV": 2.828, "highest_filled_state_shares": {"O": 0.95, "Si": 0.0, "Hf": 0.05, "W": 0.0, "Pr": 0.0}, "lowest_empty_state_shares": {"O": 0.4, "Si": 0.01, "Hf": 0.02, "W": 0.57, "Pr": 0.01}, "threshold_shift_V": 0.079, "largest_force_left_eV_per_angstrom": 0.073, "dopants": {"Pr": {"effective_coordination_number": 5.01, "oxygen_bond_angstrom": 2.378, "share_of_its_oxygens_on_Si": 0.57, "share_of_its_oxygens_on_Hf": 0.24}, "W": {"effective_coordination_number": 4.51, "oxygen_bond_angstrom": 1.825, "share_of_its_oxygens_on_Si": 0.19, "share_of_its_oxygens_on_Hf": 0.38}}, "Si_O_Si_bridges": 43, "oxygens_on_one_Si": 10, "O_O_bonds": 0}, "structure_from_the_learned_potentials": {"cell_angstrom": [10.5, 10.5, 30.0], "elements": "O O O O O O Si O Si Si Si O O O O O Si Si Si O O O O O O Si Si Si O O O Si O O O O Si O O O O Si O O O O Si Si O O Si Si O O Si O O O O O Si Si Si Si O O O Si O O O Si O O Hf O O Hf Hf Hf O O O Hf O O O O Hf O O O Hf O O Hf O O O O Hf O Hf O O Hf O O O O O O Hf Hf Hf O Hf Hf O O O Hf Hf O Hf O O O Hf O Hf O O O O O O O O Hf Hf O O Hf O O O O O W W O O O O O O O O W O O Pr Pr W O O Pr Pr O", "tags": "01000110010010111010110110011101111010000110111101110000110000011010101022221112112112212212212122211122122221112211111112221112121121212122221111111111111111111111111111", "positions_angstrom": [[2.609, 7.785, 8.192], [7.838, 6.26, 13.954], [5.663, 5.964, 8.408], [4.306, 8.141, 6.243], [8.296, 1.01, 6.08], [0.82, 7.556, 10.433], [9.717, 0.686, 12.255], [8.242, 5.737, 7.403], [5.286, 4.387, 8.342], [9.167, 3.334, 11.309], [10.488, 8.053, 6.357], [6.395, 3.799, 7.333], [3.593, 3.15, 11.691], [2.153, 3.563, 5.623], [5.34, 3.739, 9.826], [1.413, 9.83, 9.155], [2.572, 4.46, 11.548], [8.825, 5.439, 5.917], [1.27, 8.189, 9.044], [3.838, 4.085, 7.68], [4.375, 1.313, 9.718], [3.321, 5.855, 11.858], [0.274, 1.742, 5.913], [7.936, 2.458, 10.686], [5.522, 6.03, 15.524], [6.728, 1.001, 6.41], [0.624, 3.317, 6.158], [6.782, 7.451, 13.574], [7.808, 6.899, 9.654], [9.996, 0.07, 10.759], [6.477, 1.127, 8.038], [5.554, 0.362, 9.098], [1.534, 4.156, 12.789], [6.619, 0.045, 10.295], [5.728, 1.865, 11.834], [6.797, 8.0, 7.427], [0.788, 3.494, 9.296], [1.538, 8.068, 5.839], [9.853, 0.628, 8.108], [2.889, 5.972, 6.168], [6.051, 10.086, 5.986], [3.808, 6.368, 13.374], [1.048, 1.923, 9.611], [4.785, 4.361, 5.263], [6.65, 8.359, 15.014], [1.951, 4.356, 10.061], [4.722, 2.547, 10.705], [0.328, 0.478, 9.397], [9.567, 6.902, 5.619], [9.933, 3.995, 10.052], [7.136, 1.181, 11.315], [2.089, 4.208, 14.323], [9.976, 4.324, 5.588], [4.895, 9.647, 8.308], [7.15, 6.618, 8.221], [6.222, 2.207, 5.426], [2.832, 7.249, 14.252], [5.299, 6.962, 13.116], [7.487, 4.775, 5.154], [0.604, 3.731, 7.712], [3.409, 4.463, 6.146], [5.507, 8.925, 6.989], [6.265, 3.812, 5.712], [7.888, 4.662, 13.683], [7.563, 8.278, 12.468], [0.049, 7.833, 8.009], [10.055, 2.277, 12.17], [2.859, 7.511, 6.608], [8.802, 4.611, 12.253], [9.984, 9.557, 6.008], [8.081, 0.594, 12.473], [9.77, 0.587, 6.501], [8.854, 3.596, 22.832], [1.861, 8.847, 22.839], [7.104, 10.26, 23.317], [3.604, 1.201, 24.846], [0.084, 4.711, 21.208], [3.788, 0.612, 19.336], [1.822, 3.457, 20.785], [5.356, 2.348, 24.42], [3.552, 7.493, 20.957], [3.715, 5.792, 17.431], [3.61, 8.892, 24.797], [10.427, 0.586, 19.226], [8.516, 3.87, 14.906], [1.857, 6.125, 23.029], [7.107, 6.451, 24.841], [8.836, 7.119, 19.284], [7.106, 5.01, 23.316], [1.857, 3.597, 22.835], [0.245, 1.731, 15.458], [5.359, 3.594, 22.833], [3.606, 10.26, 23.32], [7.115, 7.451, 21.068], [8.856, 8.844, 22.835], [7.174, 5.987, 19.566], [0.108, 6.451, 24.843], [5.355, 0.873, 23.031], [7.106, 1.202, 24.842], [8.768, 1.892, 18.942], [0.126, 6.045, 19.471], [8.556, 0.063, 15.111], [8.855, 2.348, 24.417], [3.608, 3.642, 24.791], [5.411, 7.063, 19.251], [1.858, 7.596, 24.421], [1.857, 0.874, 23.031], [0.106, 1.202, 24.844], [3.608, 6.449, 24.842], [0.044, 5.93, 17.457], [0.092, 10.031, 21.094], [3.651, 4.712, 21.191], [0.106, 10.261, 23.32], [3.607, 5.01, 23.315], [8.869, 8.54, 20.765], [3.393, 1.116, 17.282], [5.365, 3.271, 20.647], [3.58, 6.015, 19.537], [7.095, 4.672, 21.121], [8.985, 4.581, 19.213], [7.155, 2.165, 20.916], [5.357, 7.597, 24.417], [1.856, 2.347, 24.419], [0.106, 8.893, 24.795], [5.368, 8.512, 20.753], [3.609, 10.02, 21.147], [1.909, 7.324, 19.007], [8.856, 0.872, 23.029], [1.865, 8.713, 20.659], [5.355, 8.845, 22.832], [7.099, 0.653, 19.47], [7.071, 9.989, 21.172], [5.357, 6.122, 23.027], [0.246, 2.188, 20.537], [7.104, 8.893, 24.792], [3.417, 2.224, 20.527], [7.106, 3.644, 24.793], [5.711, 0.556, 14.762], [0.103, 3.644, 24.79], [0.106, 5.012, 23.317], [8.857, 7.597, 24.42], [8.857, 6.124, 23.029], [1.072, 2.224, 17.819], [8.902, 3.242, 20.667], [5.354, 3.432, 16.405], [1.889, 10.369, 15.605], [6.462, 4.114, 13.234], [5.341, 9.83, 19.23], [1.866, 10.228, 19.18], [1.921, 1.619, 16.334], [5.429, 5.115, 16.971], [5.268, 4.584, 19.136], [5.45, 1.85, 19.14], [10.485, 10.415, 13.419], [7.146, 5.44, 17.533], [1.109, 4.824, 15.381], [8.789, 9.875, 19.27], [1.856, 4.746, 19.298], [3.619, 4.832, 14.143], [6.91, 10.071, 15.57], [0.038, 8.399, 15.283], [6.859, 10.418, 17.273], [9.625, 3.943, 16.849], [9.198, 7.142, 11.271], [10.465, 10.142, 15.388], [0.196, 7.512, 20.934], [2.645, 2.751, 15.002], [1.784, 6.949, 16.359], [5.07, 2.787, 14.17], [10.282, 10.329, 17.172]]}, "structure_after_r2SCAN": {"cell_angstrom": [10.5, 10.5, 30.0], "elements": "O O O O O O Si O Si Si Si O O O O O Si Si Si O O O O O O Si Si Si O O O Si O O O O Si O O O O Si O O O O Si Si O O Si Si O O Si O O O O O Si Si Si Si O O O Si O O O Si O O Hf O O Hf Hf Hf O O O Hf O O O O Hf O O O Hf O O Hf O O O O Hf O Hf O O Hf O O O O O O Hf Hf Hf O Hf Hf O O O Hf Hf O Hf O O O Hf O Hf O O O O O O O O Hf Hf O O Hf O O O O O W W O O O O O O O O W O O Pr Pr W O O Pr Pr O", "tags": "01000110010010111010110110011101111010000110111101110000110000011010101022221112112112212212212122211122122221112211111112221112121121212122221111111111111111111111111111", "positions_angstrom": [[2.609, 7.785, 8.192], [7.831, 6.367, 13.769], [5.663, 5.964, 8.408], [4.306, 8.141, 6.243], [8.296, 1.01, 6.08], [0.794, 7.531, 10.433], [9.716, 0.726, 12.225], [8.242, 5.737, 7.403], [5.286, 4.387, 8.342], [9.168, 3.358, 11.283], [10.488, 8.053, 6.357], [6.395, 3.799, 7.333], [3.59, 3.173, 11.673], [2.153, 3.563, 5.623], [5.344, 3.744, 9.824], [1.411, 9.814, 9.167], [2.58, 4.495, 11.482], [8.825, 5.439, 5.917], [1.262, 8.173, 9.053], [3.838, 4.085, 7.68], [4.367, 1.32, 9.708], [3.325, 5.894, 11.761], [0.274, 1.742, 5.913], [7.924, 2.491, 10.678], [5.559, 6.013, 15.393], [6.728, 1.001, 6.41], [0.624, 3.317, 6.158], [6.735, 7.552, 13.466], [7.803, 6.878, 9.652], [9.979, 0.113, 10.735], [6.477, 1.127, 8.038], [5.55, 0.365, 9.096], [1.512, 4.229, 12.703], [6.616, 0.066, 10.293], [5.72, 1.882, 11.825], [6.797, 8.0, 7.427], [0.806, 3.478, 9.281], [1.538, 8.068, 5.839], [9.853, 0.628, 8.108], [2.889, 5.972, 6.168], [6.051, 10.086, 5.986], [3.78, 6.423, 13.28], [1.081, 1.912, 9.594], [4.785, 4.361, 5.263], [6.571, 8.417, 14.928], [1.981, 4.356, 9.996], [4.718, 2.553, 10.69], [0.339, 0.476, 9.385], [9.567, 6.902, 5.619], [9.953, 3.98, 10.026], [7.135, 1.206, 11.305], [2.09, 4.239, 14.228], [9.976, 4.324, 5.588], [4.895, 9.647, 8.308], [7.15, 6.618, 8.221], [6.222, 2.207, 5.426], [2.775, 7.268, 14.156], [5.254, 7.055, 13.031], [7.487, 4.775, 5.154], [0.604, 3.731, 7.712], [3.409, 4.463, 6.146], [5.507, 8.925, 6.989], [6.265, 3.812, 5.712], [7.843, 4.747, 13.584], [7.518, 8.42, 12.398], [0.049, 7.833, 8.009], [10.054, 2.316, 12.162], [2.859, 7.511, 6.608], [8.812, 4.665, 12.19], [9.984, 9.557, 6.008], [8.086, 0.646, 12.467], [9.77, 0.587, 6.501], [8.837, 3.596, 22.696], [1.844, 8.847, 22.703], [7.087, 10.26, 23.182], [3.587, 1.201, 24.71], [0.068, 4.727, 21.074], [3.77, 0.64, 19.207], [1.806, 3.476, 20.649], [5.339, 2.348, 24.284], [3.53, 7.502, 20.814], [3.713, 5.815, 17.287], [3.592, 8.892, 24.661], [10.412, 0.61, 19.106], [8.449, 3.972, 14.825], [1.84, 6.125, 22.894], [7.09, 6.451, 24.706], [8.814, 7.14, 19.164], [7.089, 5.01, 23.18], [1.84, 3.597, 22.699], [0.212, 1.753, 15.395], [5.342, 3.594, 22.697], [3.588, 10.26, 23.185], [7.093, 7.462, 20.94], [8.839, 8.845, 22.7], [7.162, 6.008, 19.442], [0.09, 6.451, 24.708], [5.337, 0.873, 22.896], [7.089, 1.202, 24.706], [8.755, 1.924, 18.792], [0.104, 6.064, 19.34], [8.574, 0.039, 15.03], [8.838, 2.348, 24.281], [3.59, 3.642, 24.655], [5.399, 7.083, 19.111], [1.841, 7.596, 24.286], [1.839, 0.874, 22.895], [0.088, 1.202, 24.708], [3.591, 6.449, 24.706], [-0.008, 5.941, 17.345], [0.078, 10.046, 20.963], [3.636, 4.724, 21.054], [0.089, 10.262, 23.184], [3.589, 5.01, 23.18], [8.848, 8.56, 20.632], [3.368, 1.179, 17.181], [5.342, 3.289, 20.516], [3.565, 6.028, 19.4], [7.076, 4.68, 20.985], [8.969, 4.597, 19.087], [7.143, 2.177, 20.78], [5.34, 7.597, 24.282], [1.839, 2.348, 24.284], [0.088, 8.893, 24.659], [5.348, 8.529, 20.614], [3.593, 10.028, 21.011], [1.896, 7.35, 18.852], [8.839, 0.872, 22.893], [1.849, 8.729, 20.516], [5.337, 8.845, 22.697], [7.08, 0.675, 19.336], [7.046, 9.997, 21.036], [5.34, 6.122, 22.891], [0.229, 2.212, 20.406], [7.086, 8.893, 24.656], [3.392, 2.242, 20.397], [7.089, 3.644, 24.658], [5.791, 0.695, 14.622], [0.086, 3.644, 24.655], [0.089, 5.012, 23.181], [8.84, 7.597, 24.285], [8.84, 6.124, 22.894], [1.053, 2.284, 17.708], [8.885, 3.255, 20.536], [5.334, 3.435, 16.268], [1.896, 10.437, 15.51], [6.425, 4.227, 13.099], [5.316, 9.852, 19.096], [1.849, 10.255, 19.05], [1.913, 1.693, 16.216], [5.426, 5.114, 16.846], [5.242, 4.603, 19.003], [5.43, 1.875, 19.02], [10.509, 10.433, 13.361], [7.138, 5.429, 17.421], [1.126, 4.801, 15.333], [8.77, 9.906, 19.15], [1.847, 4.772, 19.165], [3.608, 4.882, 14.048], [6.901, 10.128, 15.45], [0.093, 8.397, 15.204], [6.829, 10.456, 17.156], [9.598, 3.93, 16.76], [9.157, 7.146, 11.306], [10.492, 10.14, 15.31], [0.185, 7.535, 20.794], [2.647, 2.758, 14.824], [1.76, 6.924, 16.286], [5.038, 2.851, 14.029], [10.275, 10.31, 17.088]]}, "notes_on_the_results": {"known_limit": "Where our DFT code holds a lanthanide's 4f shell in the core, it uses pslibrary's PAW files with an added f projector. That projector was set by agreement with VASP, so a repeat in VASP isn't wholly independent. "}, "run_times": ["melt and quench of 2 cells with the learned potential PET-MAD, 64 runs (170 atoms): 2,576 to 5,684 s each on 4 vCPUs (AMD EPYC, Intel Xeon).", "r²SCAN relaxation in our DFT code, 128 runs (170 atoms): 158 to 1,750 s each on 16 vCPUs (AMD EPYC, Intel Xeon).", "HSE06 single point in our DFT code, 4 runs (170 atoms): 580 to 999 s each on 16 vCPUs (AMD EPYC, Intel Xeon)."]}